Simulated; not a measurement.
{"formula": "TbHoO2(OH)2", "space_group": "Pm", "property": "band gap", "method": {"name": "HSE06, without phonons or spin–orbit coupling", "program": "our DFT code", "known_error": "In our tests on crystals other than halides to which it gave 4 to 6 eV, HSE06 missed 14 measured band gaps by 0.4 eV on average, nearly always too narrow, and 28 edges of absorption by as much, either way."}, "notes": ["Real 4f levels can lie within the gap, and absorb light below it.", "Coordinates of k are in the reciprocal axes of the conventional cell.", "The remaining notes are on the crystal's structure and ground state.", "Tb and Ho are calculated as trivalent, with their 4f electrons held in the core, so those moments and levels are left out. Their PAW files are pslibrary's, regenerated with an added f projector that was set by agreement with VASP."], "values": {"band_gap_eV": 5.64, "gap_type": "indirect", "valence_top_at": "zone-boundary point k = (0, 0, 0.5)", "conduction_bottom_at": "Γ", "least_direct_gap_eV": 5.71, "least_direct_gap_at": "Γ"}, "structure": {"cell": {"a": 4.294, "b": 3.632, "c": 5.96, "beta": 109.03}, "sites": [["Tb", "1a", 0, 0, 0], ["Ho", "1b", 0.3339, 0.5, 0.6213], ["O", "1a", 0.4197, 0, 0.3753], ["O", "1a", 0.4309, 0, 0.8574], ["O", "1b", 0.8991, 0.5, 0.757], ["O", "1b", 0.9184, 0.5, 0.2518], ["H", "1a", 0.6517, 0, 0.3969], ["H", "1b", 0.6898, 0.5, 0.2403]], "relaxed_in": "r²SCAN", "starting_structure": "a calculated one from the Open Quantum Materials Database"}, "ground_state": {"method": "r²SCAN", "program": "our DFT code", "energy_above_hull_meV_per_atom": 1, "band_gap_eV": 4.64, "magnetic_order_without_4f_moments": "none"}, "notes_on_the_results": {"notes": ["The remaining notes are on the crystal's structure and ground state.", "Tb's filled 4f level can really lie above the anions' bands, and narrow the gap greatly. Tb₂O₃'s measured optical gap is 3.8 eV (quoted by Gillen et al., arXiv:1208.0503), while in our test HSE06 gave 5.1 with Tb's 4f shell frozen."]}, "run_times": {"this_property": ["Our DFT code, HSE06 single point with band energies (8 atoms, 75 k-points, bands at 3 k-points): 28 s on 16 vCPUs (Intel Xeon)."]}}